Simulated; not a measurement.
{"formula": "HfTaCo", "space_group": "Ima2", "property": "plasma frequency and Fermi velocity", "method": {"name": "r²SCAN", "program": "The DFT code and BoltzTraP2 26.3.1", "known_error": "In our tests on 28 metals, its plasma frequencies missed the measured ones by 13% in the median and were mostly too high, most of all in the magnets Fe and FeSn, at 1.7 and 2.6 times the measured."}, "notes": ["BoltzTraP2 interpolated the bands from 2471 irreducible k-points. The sums over the Fermi surface are at 300 K, without spin–orbit coupling. The plasma frequency is Drude's, unscreened. All electrons are taken to have one mean free path λ, which isn't calculated. Correlations that make electrons heavier are left out.", "The remaining notes are on the crystal's structure and ground state.", "r²SCAN puts the magnetic metals Cr, Fe and Co too low in energy beside many of their compounds, so one that has been made can seem unstable, most of all where that element is among its competing phases."], "structure": {"cell": {"a": 5.192, "b": 6.23, "c": 6.058}, "sites": [["Hf", "4b", 0.25, 0.1599, 0], ["Ta", "4b", 0.25, 0.6724, 0.1702], ["Co", "4a", 0, 0, 0.3458]], "relaxed_in": "r²SCAN", "starting_structure": "a calculated one from the Open Quantum Materials Database"}, "values": {"plasma_frequency_eV": 2.58, "rms_fermi_velocity_1e5_m_per_s": 2.12, "resistivity_times_mean_free_path_1e-16_ohm_m2": 17.7, "lowest_plasma_frequency_eV": 2.2, "highest_plasma_frequency_eV": 2.81, "resistivity_times_mean_free_path_along_best_axis_1e-16_ohm_m2": 14.9, "resistivity_times_mean_free_path_along_worst_axis_1e-16_ohm_m2": 21.8}, "ground_state": {"method": "r²SCAN", "program": "dft", "energy_above_hull_meV_per_atom": 134, "magnetic_order": "none"}, "notes_on_the_results": {"notes": ["The plasma frequency is 2.81 eV along b, 2.70 along a and 2.20 along c, with a root mean square of 2.58. On their own k-mesh, these sums have 0.92 states per eV and atom at the Fermi level.", "The resistivity times λ is 14.9 × 10⁻¹⁶ Ω m² along b, 17.8 along a and 21.8 along c, with a harmonic mean of 17.7.", "The remaining notes are on the crystal's structure and ground state.", "Another structure of this formula, one from OQMD in space group Fmmm, lies 29 meV per atom below the crystal."]}, "run_times": {"this_property": ["r²SCAN single point with band energies (6 atoms, 500 k-points, bands at 125 k-points): 17 s on 4 vCPUs (AMD EPYC).", "r²SCAN single point with band energies, 7 runs (6 atoms, 500 k-points): from 10 s (bands at 343 k-points) to 53 s (bands at 1,235 k-points) on 16 vCPUs, summing to 3.5 min.", "BoltzTraP2, band interpolation and Boltzmann transport, 4 runs (6 atoms): from 4 s (5 bands, 125 irreducible k-points) to 29 s (7 bands, 2,471 irreducible k-points) on 4 vCPUs (Intel Xeon), summing to 43 s.", "Together these used 60 vCPU-minutes."]}}